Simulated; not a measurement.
{"formula": "CaAl2Si2O7(OH)2·H2O", "space_group": "Cmcm", "property": "relaxed structure and ground state", "method": {"name": "PBEsol", "program": "dft", "in_general": "The crystal is relaxed with density functional theory in a plane-wave PAW code, using PBEsol, a GGA functional, with spin. DFT starts from a learned potential's guess (PET-MAD or PET-OMat) where that lies near the starting structure, and from the starting structure too where the guess goes far. A few collinear magnetic orders are tried wherever a moment survives, and the relaxation keeps the starting symmetry unless such an order lowers it. All this is at 0 K, for perfectly ordered crystals, without zero-point energy, spin–orbit coupling, a Hubbard U or long-range dispersion forces."}, "structure": {"cell": {"a": 5.824, "b": 8.826, "c": 13.116}, "sites": [["Ca", "4c", 0, 0.1644, 0.25], ["Al", "8d", 0.25, 0.25, 0], ["H", "8f", 0, 0.0323, 0.5649], ["H", "8f", 0, 0.1613, 0.6864], ["Si", "8f", 0, 0.4823, 0.6325], ["O", "4c", 0, 0.4484, 0.25], ["O", "4c", 0, 0.899, 0.25], ["O", "8f", 0, 0.1423, 0.5537], ["O", "8f", 0, 0.36, 0.0643], ["O", "16h", 0.2315, 0.382, 0.6156]], "relaxed_in": "PBEsol", "starting_structure": "a measured one from the Crystallography Open Database", "before_relaxation": {"space_group": "Cmcm", "cell": {"a": 5.85, "b": 8.79, "c": 13.122}, "sites": [["Ca", "4c", 0, 0.1667, 0.25], ["Al", "8d", 0.25, 0.25, 0], ["H", "8f", 0, 0.0383, 0.561], ["H", "8f", 0, 0.1623, 0.6886], ["Si", "8f", 0, 0.4807, 0.6328], ["O", "4c", 0, 0.4504, 0.25], ["O", "4c", 0, 0.8899, 0.25], ["O", "8f", 0, 0.1382, 0.5477], ["O", "8f", 0, 0.3629, 0.0648], ["O", "16h", 0.2273, 0.3785, 0.617]]}}, "values": {"volume_Å3_per_atom": 8.87, "density_g_per_cm3": 3.1, "formation_energy_eV_per_atom": -2.447, "band_gap_eV": 5.2, "least_direct_gap_eV": 5.2, "magnetic_order": "none"}, "measured": ["Measured at 295 K: a = 5.850 Å, b = 8.790 Å and c = 13.122 Å (Kolesov et al., European Journal of Mineralogy, 2007; COD 9010839). The relaxed volume is 0.1% smaller. In the measured cell, the relaxed fractional coordinates put every atom within 0.09 Å of its measured place."], "notes_on_the_results": {"notes": ["Relaxed CaAl₂Si₂O₇(OH)₂·H₂O: space group Cmcm, 38 atoms in the primitive cell, 8.87 Å³ per atom, 3.10 g/cm³", "Neighbours: Ca has 8 O (6 at 2.34 to 2.51 and 2 at 2.99 Å) [4 more O at 3.48 to 3.57 Å]. Al has 6 O (2 at 1.88, 2 at 1.91 and 2 at 1.94 Å) [AlO₆ octahedron, angles 80 to 100°]. H1 has 1 O at 0.98 Å, and faces 2 O at 2.16 Å (O–H···O 131°). H2 has 1 O at 0.99 Å, and faces 1 O at 1.75 Å (O–H···O 142°). Si has 4 O (2 at 1.63, 1 at 1.65 and 1 at 1.66 Å) [SiO₄ tetrahedron, angles 101 to 113°]. O1 has 2 Si at 1.66 Å (137° apart) and 1 Ca at 2.51 Å. O2 has 2 H at 0.99 Å (115° apart) and 1 Ca at 2.34 Å. O3 has 1 H at 0.98 Å and 2 Al at 1.88 Å (Al–O–Al 102°). O4 has 1 Si at 1.65 Å, 2 Al at 1.94 Å and 1 Ca at 2.99 Å. O5 has 1 Si at 1.63 Å, 1 Al at 1.91 Å (Si–O–Al 119°) and 1 Ca at 2.39 Å. The shortest Al–Al distance is 2.91 Å, Al–Si 3.06 Å, Si–Si 3.08 Å, Ca–Si 3.48 Å and Ca–Al 3.67 Å.", "Formation energy: −2.447 eV per atom, from fcc Ca (space group Fm-3m), fcc Al (space group Fm-3m), H₂ molecules, Si (space group Fd-3m) and O₂ molecules.", "Magnetism: no moments survive from a start with parallel spins.", "Band gap (PBEsol): 5.20 eV, direct, at Γ."]}, "run_times": {"this_calculation": ["The learned potential PET-MAD, first guess at the structure, which DFT may not use (38 atoms): 12 s on 4 vCPUs (Intel Xeon).", "PBEsol single point (38 atoms, 30 k-points, spin-polarised): 16 s on 4 vCPUs (AMD EPYC).", "PBEsol single point (38 atoms, 147 k-points): 6 s on 16 vCPUs (AMD EPYC).", "PBEsol relaxation (38 atoms, 30 k-points, 7 steps): 20 s on 16 vCPUs (Intel Xeon).", "PBEsol single point with band energies (38 atoms, 30 k-points, bands at 58 k-points): 35 s on 16 vCPUs (AMD EPYC).", "PBEsol single point with band energies (38 atoms, 30 k-points, bands at 4 k-points): 8 s on 4 vCPUs (AMD EPYC).", "Together these used 19 vCPU-minutes."]}}